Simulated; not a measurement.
{"formula": "TlCeCu2Cl8", "space_group": "Cmmm", "property": "electric field gradients and quadrupole couplings", "method": {"name": "r²SCAN+U (U = 1 eV on Ce)", "program": "dft", "known_error": "In our tests on 74 crystals, none a known magnet or with a U, 83 quadrupole couplings lay typically 10% from the measured ones, but small ones can be far off, and in four salts with nearly degenerate d orbitals Fe's Mössbauer splittings were mostly 1.6 to 3 times too large."}, "notes": ["The gradients are for atoms at rest. Vzz is the tensor's principal value of largest size. A coupling is the size of eQVzz/h, for the isotope's tabulated quadrupole moment Q (Stone, IAEA, INDC(NDS)-0833, 2021). A site's number counts its element's sites in the structure's order.", "Spin–orbit coupling is left out, which can move the gradients at and beside Tl and Ce. In our tests it moved some heavy elements' by next to nothing, and Bi's in Bi₂Se₃ by over half.", "We haven't compared a gradient at Tl with measurement, so the known error doesn't cover it.", "The gradients are those of the magnetic state, whose order, uneven filling of the orbitals or slight distortion can give a site a gradient or an asymmetry that the structure's symmetry forbids. Where it makes a site's atoms differ, the largest is given. An NQR line leaves out the hyperfine field of that order, which would split it.", "The remaining notes are on the crystal's structure and ground state.", "r²SCAN binds monovalent Cu in halides too weakly against divalent Cu and the metal, by 0.3 to 0.5 eV for each Cu atom in our tests against measurement. So it makes the real CuCl, CuBr and CuI unstable, and halides with less Cu too stable.", "r²SCAN+U can choose the wrong magnetic order, or give one to a crystal that really has none."], "caution": "Some of these results are doubtful; see the notes after them.", "values": {"sites": {"Tl": {"Vzz_1e21_V_per_m2": -7.94, "asymmetry": 0.08}, "Ce": {"Vzz_1e21_V_per_m2": null}, "Cu": {"Vzz_1e21_V_per_m2": -12.5, "asymmetry": 0.01, "Vzz_axis": "along a", "isotope": "63Cu", "quadrupole_coupling_size_MHz": 66.7, "highest_NQR_line_MHz": 33.3}, "Cl1": {"Vzz_1e21_V_per_m2": 12.9, "asymmetry": 0.95, "isotope": "35Cl", "quadrupole_coupling_size_MHz": 25.4, "highest_NQR_line_MHz": 14.5}, "Cl2": {"Vzz_1e21_V_per_m2": 4.19, "asymmetry": 0.23, "isotope": "35Cl", "quadrupole_coupling_size_MHz": 8.28, "highest_NQR_line_MHz": 4.18}, "Cl3": {"Vzz_1e21_V_per_m2": 9.89, "asymmetry": 0.48, "isotope": "35Cl", "quadrupole_coupling_size_MHz": 19.5, "highest_NQR_line_MHz": 10.1}}}, "structure": {"cell": {"a": 7.617, "b": 9.852, "c": 9.31}, "sites": [["Tl", "2a", 0, 0, 0], ["Ce", "2d", 0, 0, 0.5], ["Cu", "4l", 0, 0.5, 0.1608], ["Cl", "4i", 0, 0.3279, 0], ["Cl", "4j", 0, 0.2564, 0.5], ["Cl", "8o", 0.238, 0, 0.283]], "relaxed_in": "r²SCAN+U (U = 1 eV on Ce)", "starting_structure": "a calculated one from the Alexandria database"}, "ground_state": {"method": "r²SCAN+U", "program": "dft", "energy_above_hull_meV_per_atom": 135, "magnetic_order": "antiferromagnetic"}, "notes_on_the_results": {"notes": ["In 10²¹ V/m², Vzz comes out as −17.9 (asymmetry 0.30) at Ce. That isn't given as a value, since the f shell may be partly filled, and this calculation can't be relied on for which of its orbitals are filled.", "By Löwdin's projections, Cu's d orbitals hold 9.58 electrons, and dxy + dx²−y² − (dxz + dyz)/2 − dz² is −0.30, with z along the axis of Vzz. These counts move charge from anions to cations, so they compare only between sites with like neighbours, and to about 0.03 electron. A positive imbalance makes Vzz more positive, but uneven p orbitals, which aren't counted, often outweigh it.", "Where the asymmetry is near 1, Vzz's sign and axis say little.", "The remaining notes are on the crystal's structure and ground state.", "The crystal has moments on Cu, which has no U, and in our tests on such compounds the gap in r²SCAN+U was typically a third of HSE06's."]}, "run_times": {"this_property": ["r²SCAN+U single point with electric field gradients (24 atoms, 54 k-points, spin-polarised): 61 s on 16 vCPUs (Intel Xeon).", "r²SCAN+U single point (24 atoms, 54 k-points, spin-polarised): 4.3 min on 16 vCPUs (Intel Xeon).", "Together these used 85 vCPU-minutes."]}}